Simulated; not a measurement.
{"formula": "WN2", "space_group": "Fd-3m", "property": "point defect", "of": {"defect": "interstitial N"}, "method": {"name": "r²SCAN supercell at one k-point, searched from several starting structures in PBEsol, corrected for its size, and set against HSE06's band edges", "program": "VASP 6.6.1, with our DFT code for the band edges and the permittivity, and pydefect 0.10.1 for the correction"}, "notes": ["Charges from +1 to −3 were calculated, in a supercell of 48 atoms whose images lie 12.0 Å apart. There, at one mean-value k-point, away from Γ, VASP relaxed twelve defect structures with PBEsol, and then, with r²SCAN, the best at each charge that the defect held. A relaxation stops, often at its first step in the second functional, once it is predicted to gain under 4 meV more in the first or 8 meV in the second, and that gain is counted. One that runs out of steps may have up to 50 meV left. The size correction (after Kumagai and Oba) uses a static permittivity of 24.", "Only the nearest neighbours are listed, so longer bonds may be left out."], "caution": "Some of these results are doubtful; see the notes after them.", "structure": {"origin_choice": 2, "cell": {"a": 8.504}, "sites": [["W", "8a", 0.125, 0.125, 0.125], ["N", "16c", 0, 0, 0]], "relaxed_in": "r²SCAN", "starting_structure": "a calculated one from the Materials Project"}, "values": {"host_band_gap_eV": 1.38, "stable_charges": [1, 0], "further_charges_may_be_stable": true, "transition_levels": [{"charges": "+1/0", "above_valence_band_eV": 0.76, "below_conduction_band_eV": 0.62, "kind": "electron localised at the defect"}], "formation_energy_with_fermi_level_at_valence_band_top_eV": {"+1": 0.95, "0": 1.71}, "formation_energy_with_fermi_level_in_mid_gap_eV": 1.64, "growth_for_these_energies": {"chemical_potentials_from_elements_at_0_K_eV": {"N": 0.0}, "in_equilibrium_with": ["the phases into which the crystal would decompose, in its place"]}, "unpaired_electrons": {"+1": 0, "0": 1}, "capture_of_a_carrier": {"charge_before": 0, "captures": "hole", "zero_phonon_line_eV": 0.75, "relaxation_energy_eV": 0.51, "mean_phonon_energy_meV": 99, "huang_rhys_factor": null, "classical_barrier_to_nonradiative_capture_eV": 0.03, "emission_peak_if_radiative_eV": null, "emission_width_at_300_K_eV": null}}, "ground_state": {"method": "r²SCAN", "program": "our DFT code", "energy_above_hull_meV_per_atom": 166, "magnetic_order": "none"}, "notes_on_the_results": {"notes": ["Aligned by the mean electrostatic potential, HSE06's valence-band top lies 0.37 eV below r²SCAN's, and its conduction-band bottom 0.14 eV above r²SCAN's, whose gap is 0.87 eV with the supercell's settings. These values leave out spin–orbit coupling, which narrows the ground state's gap by 0.05 eV. Unless it is said below, a deep level stays put while those edges move, so its depth changes by that edge's shift.", "At the level (+1/0) the electron is localised in an antibonding orbital around one N (one with 1 N neighbour). Its energy is taken from the orbital that it fills, in the distorted cell with that orbital empty, since r²SCAN would spread it out, and moves with the conduction-band bottom from r²SCAN to HSE06. It isn't known whether the defect can turn negative, since no starting structure put a second electron into the first one's distortion.", "At a charge of +1, it has 1 N at 1.28 Å. At a charge of 0 the defect has the localised electron. 42% of its orbital is on one N, with 42% on another N nearby. The first N's bond to N, of 1.28 Å, lengthens by 0.09 Å.", "By these energies the crystal can't form from N₂ at 1000 K and 1 bar (−1.03 eV for N), so, of the growths that its competing phases allow, the one that needs the least of that gas is taken, whether or not it is the best. These energies put the crystal 163 meV per atom above its competing phases of other formulas, so it is taken as level with them, which narrows the chemical potentials' range or fixes them.", "At a charge of 0 the defect can capture a hole from the valence-band top, which frees 0.75 eV. The atoms then move, by 2.6 amu^½ Å in mass-weighted distance, and give 0.51 eV to phonons, so the emission peaks at 0.24 eV. Of that relaxation, 0.14 eV is the correction for the cell's size, mostly for the ions' polarisation beyond it. The motion and its forces are only those within the cell. By the forces that set off that motion, the phonons' mean energy is 99 meV, and so the Huang–Rhys factor is 5.2. That makes the band 0.53 eV wide at half its height in the cold, and 0.54 eV at 300 K. The two states' parabolas cross 0.03 eV up, which is the classical barrier to capture without light. Any error in HSE06's gap passes into these energies. Stiff modes rule the phonons' mean energy, and far softer ones the atoms' motion, so that Huang–Rhys factor can't be trusted. By these energies so much of what the capture frees goes to phonons that it would hardly give light, so its peak and width are only for information. In our tests in GaN, this method's emission peaks were 0.15 to 0.9 eV too low.", "No growth is in equilibrium with so unstable a crystal. Its own atoms' chemical potentials are on average 0.16 eV higher than those that are used, and one element's may be many times that, which would shift the formation energies, but not the levels.", "The remaining notes are on the crystal's structure and ground state.", "The crystal's relaxation moved far from the starting structure.", "The crystal's relaxation began in space group I-42d with 6 atoms in the primitive cell, and ended within 0.03 Å of the higher symmetry of space group Fd-3m.", "Another structure of this formula, one from the Materials Project in space group P6_3/mmc, lies 59 meV per atom below the crystal.", "At its size, the gap in r²SCAN is typically 20 to 40% too narrow, by our tests, and can be under half the real one."], "on_the_method": {"known_error": "This sort of defect wasn't checked systematically, but donors' levels deeper than 0.1 eV were 0.4 eV from measured ones on average, and anion vacancies' 0.6 eV; formation energies were 0.5 eV off for Schottky and Frenkel pairs, nearly all in halides, and a like calculation of neutral oxygen vacancies was 0.8 eV off."}}, "run_times": {"this_property": ["Our DFT code, r²SCAN single point (6 atoms, 6×6×6 k-mesh): 8 s on 4 vCPUs (AMD EPYC).", "Our DFT code, HSE06 single point with band energies (6 atoms, 5×5×5 k-mesh, bands at 1 k-point): 33 s on 16 vCPUs (AMD EPYC).", "Our DFT code, HSE06 single point (6 atoms, 5×5×5 k-mesh): 28 s on 16 vCPUs (AMD EPYC).", "Our DFT code, r²SCAN single point with band energies (6 atoms, 5×5×5 k-mesh, bands at 4 k-points): 5 s on 4 vCPUs (AMD EPYC).", "Our DFT code, r²SCAN DFPT Γ-point phonons, permittivity and Born charges with their ground state (6 atoms, 5×5×5 k-mesh, 8×8×8 k-mesh for the density and further k-points of its own for the field's response): 36 s on 16 vCPUs (AMD EPYC).", "pydefect, finite-size charge corrections, 19 runs: 2 to 3 s each on 4 vCPUs, summing to 44 s.", "Its runs, timed or not, include those on the perfect crystal, and any on an element, but not those behind its hull of competing phases."]}}